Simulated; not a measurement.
{"formula": "Ag2HgGeTe4", "space_group": "I-4", "property": "Seebeck coefficient against doping and temperature", "of": {"carriers": "holes"}, "method": {"name": "Boltzmann equation at a constant relaxation time, on HSE06's bands with spin–orbit coupling, as our own script fitted them to its levels and r²SCAN's", "program": "The DFT code and BoltzTraP2 26.3.1", "known_error": "In our tests on five undoped semimetals at 300 K, it had the wrong sign in two, and missed the measured coefficients by 8 to 79 μV/K, while it gave another, Fe₂VAl, a false gap of about 1 eV. In later tests with the DFT code on ScAs and WSi₂, whose bands overlap by over 1 eV, it had the right signs, and missed their small coefficients by up to 7 μV/K. In our tests on 16 doped crystals with gaps under 1 eV in r²SCAN, it missed 66 measured coefficients by 20 μV/K in the median, and nine in ten by under 70."}, "notes": ["BoltzTraP2 interpolated the bands from 209 k-points that symmetry leaves distinct, and misses further points near the edges by about 2 meV.", "The undoped values hang on the gap, and the coefficient above all on the assumption that electrons and holes have the same relaxation time. At 300 K they hold only for a perfect crystal, since a real one's defects can outnumber so few carriers.", "Each mass is that of one parabolic band with as many holes and the same conductivity or Seebeck coefficient. Those are of the holes alone, and count the undoped crystal's own among them.", "The values without an axis are for grains of all orientations side by side.", "While one sign of carrier conducts, the coefficient depends on how the relaxation time changes with energy, and not on its length. The second set of values has scattering in proportion to the density of states, which in doped crystals missed measurements by more, nearly always falling short, and sometimes had the wrong sign.", "The highest power factor is sought among the dopings of 10¹⁷ to 10²¹ per cm³ that give the coefficient the carriers' own sign, and leave the Fermi level within 0.5 eV of the gap.", "Doping only moves the Fermi level in the static crystal's bands, which is crude at 10²¹ per cm³. Phonon drag and polarons are left out, and whether the crystal can be so doped or so heated isn't calculated.", "The remaining notes are on the crystal's structure and ground state.", "r²SCAN+rVV10 puts Cu's and Ag's filled d levels too high, so such a compound's gap is typically 0.6 to 1.1 eV too narrow, and can close.", "With spin–orbit coupling a gap in r²SCAN+rVV10 is usually too narrow, so it needn't be nearer the real one than the gap without."], "caution": "Some of these results are doubtful; see the notes after them.", "values": {"net_doping_per_cm3": [1e+18, 1e+19, 1e+20, 1e+21], "seebeck_coefficient_microvolt_per_K": {"300 K": [432, 241, 94, 29], "600 K": [276, 336, 162, 58], "900 K": [-62, 305, 213, 84]}, "seebeck_coefficient_with_scattering_by_density_of_states_microvolt_per_K": {"300 K": [364, 180, 56, 4], "600 K": [-322, 158, 104, 9], "900 K": [-193, -201, 116, 17]}, "seebeck_coefficient_by_axis_microvolt_per_K": {"a": {"300 K": [435, 244, 94, 29], "600 K": [273, 338, 163, 58], "900 K": [-72, 302, 214, 84]}, "c": {"300 K": [426, 237, 92, 29], "600 K": [284, 333, 160, 58], "900 K": [-40, 310, 212, 84]}}, "conductivity_over_relaxation_time_1e18_per_ohm_m_s": {"300 K": [0.062, 0.61, 5.8, 43], "600 K": [0.082, 0.58, 5.5, 42], "900 K": [0.41, 0.62, 5.2, 40]}, "conductivity_over_relaxation_time_by_axis_1e18_per_ohm_m_s": {"a": {"300 K": [0.059, 0.59, 5.6, 42], "600 K": [0.08, 0.56, 5.4, 41], "900 K": [0.41, 0.61, 5.1, 39]}, "c": {"300 K": [0.068, 0.66, 6.0, 44], "600 K": [0.086, 0.61, 5.7, 43], "900 K": [0.41, 0.64, 5.4, 41]}}, "undoped_seebeck_coefficient_microvolt_per_K": {"300 K": -424, "600 K": -205, "900 K": -127}, "undoped_seebeck_coefficient_with_scattering_by_density_of_states_microvolt_per_K": {"300 K": -528, "600 K": -256, "900 K": -176}, "undoped_seebeck_coefficient_by_axis_microvolt_per_K": {"a": {"300 K": -431, "600 K": -209, "900 K": -137}, "c": {"300 K": -412, "600 K": -197, "900 K": -106}}, "undoped_conductivity_over_relaxation_time_1e18_per_ohm_m_s": {"300 K": 0.0016, "600 K": 0.1, "900 K": 0.46}, "undoped_conductivity_over_relaxation_time_by_axis_1e18_per_ohm_m_s": {"a": {"300 K": 0.0016, "600 K": 0.099, "900 K": 0.46}, "c": {"300 K": 0.0017, "600 K": 0.1, "900 K": 0.45}}, "undoped_carriers_of_each_sign_per_cm3": {"300 K": 2900000000000000.0, "600 K": 2.4e+17, "900 K": 1.8e+18}, "fermi_level_below_the_valence_band_top_eV": {"300 K": [-0.06, 0.0, 0.11, 0.42], "600 K": [-0.19, -0.07, 0.09, 0.41], "900 K": [-0.27, -0.15, 0.05, 0.38]}, "conductivity_mass_in_electron_masses": {"300 K": [0.45, 0.46, 0.49, 0.66], "600 K": [0.49, 0.49, 0.51, 0.67], "900 K": [0.53, 0.53, 0.55, 0.71]}, "seebeck_mass_in_electron_masses": {"300 K": [0.62, 0.63, 0.72, 0.97], "600 K": [0.69, 0.7, 0.74, 0.98], "900 K": [0.75, 0.75, 0.78, 0.98]}, "highest_power_factor_over_relaxation_time_1e10_W_per_m_K2_s": {"300 K": 5.1, "600 K": 15, "900 K": 29}, "doping_at_that_power_factor_per_cm3": {"300 K": 7e+19, "600 K": 2e+20, "900 K": 5e+20}, "seebeck_coefficient_at_that_power_factor_microvolt_per_K": {"300 K": 114, "600 K": 126, "900 K": 111}, "gap_of_these_bands_eV": 0.33}, "structure": {"cell": {"a": 6.38, "c": 12.457}, "sites": [["Ag", "2a", 0, 0, 0], ["Ag", "2c", 0, 0.5, 0.25], ["Hg", "2b", 0, 0, 0.5], ["Ge", "2d", 0, 0.5, 0.75], ["Te", "8g", 0.2333, 0.2568, 0.8696]], "relaxed_in": "r²SCAN+rVV10", "starting_structure": "a calculated one, made by putting other elements into a structure from the Materials Project or the Crystallography Open Database and relaxing it with the learned potential PET-OMat"}, "ground_state": {"method": "r²SCAN+rVV10", "program": "dft", "energy_above_hull_meV_per_atom": 7, "magnetic_order": "none"}, "notes_on_the_results": {"notes": ["The bands are r²SCAN's, corrected by a fit to HSE06's own levels at 47 k-points. Near the edges the fit misses a point that is left out of it by about 12 meV, on average.", "The bands have a gap of 0.33 eV, against next to no gap or overlap in r²SCAN with spin–orbit coupling. HSE06 was made self-consistent on a thin k-mesh, which can widen a narrow gap by about 0.05 eV.", "Within 0.3 eV of their top, the valence bands have maxima at Γ (one valley, shared by 2 bands).", "The undoped crystal's own electrons and holes change the coefficient by 10 μV/K or more up to 10¹⁸ per cm³ at 600 K and up to 10¹⁹ at 900 K, and the second set's often at heavier doping and lower temperature too. Those values, of which some even have their sign reversed, hang on the gap, and on giving electrons and holes the same relaxation time."]}, "run_times": {"this_property": ["r²SCAN single point, 2 runs (8 atoms): 9 s (36 k-points) and 10 s (144 k-points) on 4 vCPUs (AMD EPYC).", "r²SCAN single point with band energies, 3 runs (8 atoms, 5×5×5 k-mesh): from 13 s (bands at 3 k-points) to 38 s (bands at 80 k-points) on 4 vCPUs (AMD EPYC), summing to 65 s.", "r²SCAN+SOC single point with band energies, 8 runs (8 atoms, 75 k-points): from 10 s (bands at 4 k-points) to 42 s (bands at 66 k-points) on 16 vCPUs, summing to 3.4 min.", "Gaussian-process model of a hybrid's correction to the bands, 4 runs: 1 s each on 4 vCPUs (Intel Xeon), summing to 4 s.", "HSE06+SOC single point with band energies, 3 runs (8 atoms, 16 k-points, light settings): from 3.5 min (bands at 18 k-points) to 5.0 min (bands at 12 k-points) on 16 vCPUs (AMD EPYC), summing to 13 min.", "BoltzTraP2, band interpolation and Boltzmann transport (8 atoms, 8 bands, 209 irreducible k-points): 8 s on 4 vCPUs (Intel Xeon).", "BoltzTraP2, band interpolation and search for valleys (8 atoms, 8 bands, 209 irreducible k-points): 7 s on 4 vCPUs (Intel Xeon).", "Together these used 4.4 vCPU-hours."]}}